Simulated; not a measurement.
{"formula": "NaIrCl4", "space_group": "C2/m", "property": "refractive index and optical absorption", "method": {"name": "r²SCAN+rVV10 by independent particles, moved to HSE06's gap, without excitons, local fields, phonons or spin–orbit coupling", "program": "dft", "known_error": "In our tests on 54 crystals with direct gaps over 1.2 eV, it missed the refractive index measured below the gap by 3% on average, while Abbe numbers were about a quarter too high, and absorption near the edge was often only half the measured."}, "notes": ["Local fields would lower the index and the absorption most for light polarised perpendicular to its layers. In our tests on four layered semiconductors, that index less the one within the layers was 0.2 to 0.6 too high, so a large birefringence may be half the real one, and a small one many times too small or of the wrong sign. If p, d or f levels of Ir form a band edge, spin–orbit coupling mixes them, which can brighten a weak or forbidden transition, though not one that parity forbids, and can shrink the spread between polarisations.", "If this gap lies between the filled and the empty d levels of Ir, excitations within that shell can absorb light far below it.", "The onsets share the error of HSE06's gap. We have no test on such crystals, and in our tests on nine compounds of Pd, Pt or Ir without moments, none an oxide, fluoride or chloride, HSE06 missed the measured gap by 0.3 eV on average, either way.", "Coordinates of k are in the reciprocal axes of the conventional cell.", "The remaining notes are on the crystal's structure and ground state.", "In our tests on compounds of Rh, Ir, Pd, Pt or Au with oxygen or a halogen, the gap in r²SCAN+rVV10 was typically 30 to 50% narrower than HSE06's, which may itself be too wide."], "caution": "Some of these results are doubtful; see the notes after them.", "values": {"refractive_index_at_long_wavelengths": 2.0, "electronic_permittivity": 3.99, "refractive_index_at_589_nm": 2.06, "refractive_index_at_589_nm_by_polarisation": {"at 35° from a": 1.97, "at 48° from c": 2.06, "along b": 2.16}, "birefringence_at_long_wavelengths": 0.164, "birefringence_at_589_nm": 0.184, "abbe_number": 19, "onset_of_direct_absorption_at_1_per_μm_eV": 3.35, "onset_above_band_gap_eV": 0.31, "onset_of_direct_absorption_at_10_per_μm_eV": 3.54, "direct_absorption_at_589_nm_per_μm": 0, "efficiency_of_an_ideal_solar_cell_0.5_μm_thick_by_direct_absorption_percent": 1.7}, "structure": {"cell": {"a": 11.065, "b": 3.595, "c": 6.85, "beta": 103.01}, "sites": [["Na", "2a", 0, 0, 0], ["Ir", "2d", 0, 0.5, 0.5], ["Cl", "4i", 0.1179, 0, 0.4157], ["Cl", "4i", 0.3734, 0, 0.1728]], "relaxed_in": "r²SCAN+rVV10", "starting_structure": "a calculated one from the Alexandria database"}, "ground_state": {"method": "r²SCAN+rVV10", "program": "dft", "energy_above_hull_meV_per_atom": 48, "magnetic_order": "none"}, "notes_on_the_results": {"notes": ["Every transition is moved up by 1.25 eV, which makes the least direct gap 3.35 eV, as in HSE06. The band gap in HSE06 is 3.04 eV, and without phonons nothing is absorbed between the two.", "The transition across r²SCAN+rVV10's least direct gap, at a point near k = (0.87, 0.25, −0.61), is weak: its Kane energy 2|p|²/m is 0.05 eV, as a mean over polarisations. The first transition at that point whose mean Kane energy is 1 eV or more lies 2.90 eV higher.", "Some polarisation reaches 1 per μm at 3.35 eV, and at 3.50 eV all of them do, a spread of 0.15 eV. The first polarisation lies at 11° from a and the last nearly perpendicular to the ab plane, 82° apart.", "Up to 10 eV, the mean ε₂, smoothed by 0.1 eV, has 6 peaks, of which the lowest in energy and the most prominent are 1.1 at 3.6 eV, 3.0 at 5.7 eV, 6.1 at 6.6 eV and 3.5 at 8.3 eV.", "Sunlight (AM1.5G) offers 1.7 mA/cm² above the band gap of 3.04 eV, of which a film 500 nm thick on a mirror, with no reflection at its front, absorbs 0.7 by direct transitions. With only the radiative loss of a perfect absorber with that gap, a film's efficiency would be 1.7%. With so indirect a gap a real film also absorbs with a phonon's help, as silicon does, and could be far more efficient.", "Spin–orbit coupling, which is left out, narrows the least direct gap by 0.08 eV, and may move the onsets by as much."]}, "run_times": {"this_property": ["HSE06 single point with band energies (6 atoms, 80 k-points, bands at 8 k-points): 9 s on 16 vCPUs (Intel Xeon).", "r²SCAN+rVV10 single point with independent-particle optics (6 atoms, 120 k-points, 60-point k-mesh for the optics, 58 bands, k·p interpolation between the k-points): 36 s on 4 vCPUs (Intel Xeon).", "r²SCAN+rVV10 single point with independent-particle optics (6 atoms, 120 k-points, 1 k-point for the optics, 16 empty bands): 13 s on 4 vCPUs (Intel Xeon).", "Together these used 5.7 vCPU-minutes."]}}